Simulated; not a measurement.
{"formula": "Na2TiSi4O11", "space_group": "I4/m", "property": "elastic stiffness", "method": {"name": "r²SCAN, from the stresses under strains of about 1% with the atoms relaxed, at 0 K", "program": "dft", "known_error": "In our tests of r²SCAN on semiconductors and insulators without moments, the bulk modulus was typically 6% from the measured one (167 crystals), and the shear modulus 4%, mostly too high (57)."}, "notes": ["The constants are the independent ones, in Voigt's notation, with x along a and y in the plane of a and b.", "The first three moduli are a polycrystal's, as Hill's means of Reuss's and Voigt's bounds, and they give the sound speeds and the Debye temperature. The hydrostatic bulk modulus is a single crystal's, in the limit of zero pressure. The minimum conductivity is Cahill's estimate of what vibrations alone would carry in the same solid fully disordered, at high temperature, and isn't the crystal's.", "An elastically stable crystal can still have unstable vibrations.", "The remaining notes are on the crystal's structure and ground state.", "In a wide-gap oxide of Ti, V, Nb, Ta, Mo or W, the gap in r²SCAN is typically 0 to 15% below the measured edge of absorption, by our tests."], "structure": {"cell": {"a": 10.745, "c": 7.806}, "sites": [["Na", "8h", 0.1286, 0.1835, 0], ["Ti", "4e", 0, 0, 0.2564], ["Si", "16i", 0.012, 0.6914, 0.3078], ["O", "2a", 0, 0, 0], ["O", "2b", 0, 0, 0.5], ["O", "8h", 0.1968, 0.5444, 0], ["O", "16i", 0.0511, 0.8225, 0.2315], ["O", "16i", 0.0973, 0.3683, 0.1876]], "relaxed_in": "r²SCAN", "starting_structure": "a measured one from the Crystallography Open Database"}, "values": {"bulk_modulus_GPa": 64.9, "shear_modulus_GPa": 50.4, "young_modulus_GPa": 120, "poisson_ratio": 0.19, "elastically_stable": true, "elastic_constants_GPa": {"C11": 137, "C12": 4.9, "C13": 32.1, "C33": 188, "C44": 52.0, "C66": 29.3, "C16": -1.6}, "density_g_per_cm3": 2.82, "hydrostatic_bulk_modulus_GPa": 63.1, "bulk_modulus_bounds_GPa": [63.1, 66.6], "shear_modulus_bounds_GPa": [48.0, 52.8], "universal_anisotropy_index": 0.55, "bulk_over_shear_modulus": 1.29, "young_moduli_along_x_y_z_GPa": [131, 131, 173], "linear_compressibilities_along_x_y_z_per_TPa": [6.34, 6.34, 3.16], "longitudinal_sound_speed_km_per_s": 6.85, "transverse_sound_speed_km_per_s": 4.23, "mean_sound_speed_km_per_s": 4.67, "debye_temperature_K": 598, "minimum_lattice_thermal_conductivity_W_per_m_K": 1.6}, "measured": ["Measured: density 2.75 g/cm³ (narsarsukite)."], "ground_state": {"method": "r²SCAN", "program": "dft", "energy_above_hull_meV_per_atom": 11, "magnetic_order": "none"}, "run_times": {"this_property": ["r²SCAN relaxation in a fixed cell for the elastic constants, 5 runs (36 atoms, 45 k-points): from 12 s (3 steps) to 36 s (6 steps) on 16 vCPUs (AMD EPYC), summing to 2.1 min."]}}